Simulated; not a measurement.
{"conductor": "Ir (fcc)", "boundary": "Σ7 (321)[-111] symmetric tilt boundary", "disorientation_deg": 38.2, "guest": "B", "series": ["The resistance that guests add to the Σ7 (321)[-111] symmetric tilt boundary of Ir (fcc)", "The resistance that B adds to conductors' grain boundaries"], "method": "Landauer transmission at zero bias between two semi-infinite perfect crystals, from plane-wave PAW DFT in our DFT code, in r²SCAN, PBEsol, LAK (the meta-GGA of Lebeda, Aschebrock and Kümmel) and PBEsol+SOC (with spin–orbit coupling), all on one structure. The junction's potential comes from a slab of 95 atoms, with about 15 Å or more of each crystal, k-points that span 38 Å or more, a Gaussian smearing of 0.1 eV and no search for lower electronic states. Each crystal's potential comes from a bulk run of its own. The plane waves fade out smoothly around 570 eV in r²SCAN, 330 eV in PBEsol, 570 eV in LAK and 330 eV in PBEsol+SOC. The conductance per area, G, is averaged over the electrons' energies at 300 K, with the atoms at rest, and is summed over 578 inequivalent k-points in r²SCAN, which the program refined. With G₁ and G₂ the perfect crystals' ballistic conductances, the specific resistance is 1/G − (1/G₁ + 1/G₂)/2, a formula that takes the arriving electrons' directions to be randomised. 1 fΩ m² is 10⁻¹⁵ Ω m². Those sizes and methods are of the cell with 3.62 guests per nm². The clean boundary has the same cutoffs, in its own repeat.", "structure_found_by": "The clean boundary is flat, ordered and at 0 K. 1,725 trials on interatomic potentials, ranked by the learned potential PET-MAD, proposed its forms. r²SCAN relaxed the best in a periodic bicrystal, whose boundaries are about 13 Å apart, and this is the lowest that ended soundly, or the simplest that ties with it. It was then set between two perfect crystals at r²SCAN's lattice, which were held at the offset of that bicrystal's grains, and r²SCAN relaxed the 19 Å between them again, in a slab with about 7 Å or more of each. At 1.21 guests per nm², a learned potential proposed the guest's sites, r²SCAN relaxed 6 of them, and the lowest sound one was taken. Each denser cell starts from that site in a smaller repeat, with no new search, so it needn't be the lowest form at its coverage, and whether it would form wasn't calculated. Every cell was relaxed as a bicrystal with guests at one of its two boundaries, whose grains could part and slide, and then between perfect crystals as the clean one was. The guests are an ordered array, and not a random one. The dilute guest had no moment over 0.1 μB, so no cell has spin.", "tests": "On 15 ordered grain boundaries in 11 conductors, 25 Å of each crystal in the slab changed the resistance by at most 0.5%. Relaxing a region about 10 Å thicker around each of those boundaries changed its resistance by at most 2%. As a second code, SIESTA with TBtrans repeated 200 of our smaller ordered boundaries in PBEsol, on the same structures and by the same formula. Of those, 95 had a guest, and 183 were drawn at random. It gave no result on 2 more. Our DFT code's whole resistance differed from SIESTA's by a median 1.3%, and by at most 20%. In seven null tests, in which the guest was the host's own atom in a shaken supercell, the resistance came within 1.5% of the clean boundary's, and our margin for a real change is twice that. Without the refined run, what the guests add in the main method moved by a median 0.2% of the clean boundary's resistance, and by at most 3%, in 51 cells of 19 cases. A null test at copper's coherent twin was then 3.6% off, so without that run the margin is 7% at a boundary that reflects under a tenth.", "lab_check": "We found no usable measurement of what a known amount of an impurity adds to a boundary's resistance. On elemental metals' clean boundaries this method missed its lab check, as in earlier studies, since real polycrystals resisted up to several times as much.", "the_dilute_site": {"about": "In r²SCAN, PBEsol and RPBE, on r²SCAN's structures, scaled to each method's lattice, at a fixed length and at 0 K. A negative energy favours the boundary over the guest's lowest site in the bulk. In 20 tests, twice the area moved such an energy by about 0.04 eV on average (3 to 6% of the mean size), and by 0.2 eV at most. The lab check above isn't of these energies.", "sort": "an added atom", "distance_from_the_boundary's_plane_A": 0.49, "segregation_energy_eV": {"r²SCAN": -1.63, "PBEsol": -1.86, "RPBE": -1.49}}, "by_coverage": [{"guests_per_nm2": 1.21, "guests'_spacing_along_their_rows_and_between_those_A": [8.6, 9.6], "doubts": ["Some of these results are doubtful; see the notes after them."], "results": {"r²SCAN": {"specific_resistance_fOhm_m2": 0.703, "conductance_per_fOhm_m2": 0.8319, "perfect_crystal's_ballistic_conductance_per_fOhm_m2": 2.0, "percent_of_channels_reflected": 58.5, "program's_estimate_of_the_k_sum's_error_in_the_conductance_percent": 0.9}, "PBEsol": {"specific_resistance_fOhm_m2": 0.675, "conductance_per_fOhm_m2": 0.8544, "perfect_crystal's_ballistic_conductance_per_fOhm_m2": 2.02, "percent_of_channels_reflected": 57.7, "program's_estimate_of_the_k_sum's_error_in_the_conductance_percent": 0.9}, "LAK": {"specific_resistance_fOhm_m2": 0.754, "conductance_per_fOhm_m2": 0.7929, "perfect_crystal's_ballistic_conductance_per_fOhm_m2": 1.97, "percent_of_channels_reflected": 59.8, "program's_estimate_of_the_k_sum's_error_in_the_conductance_percent": 0.9}, "PBEsol+SOC": {"specific_resistance_fOhm_m2": 0.703, "conductance_per_fOhm_m2": 0.8154, "perfect_crystal's_ballistic_conductance_per_fOhm_m2": 1.91, "percent_of_channels_reflected": 57.4, "program's_estimate_of_the_k_sum's_error_in_the_conductance_percent": 1.0}}, "clean_boundary's_specific_resistance_fOhm_m2": {"r²SCAN": 0.755, "PBEsol": 0.724, "LAK": 0.816, "PBEsol+SOC": 0.743}, "added_resistance_fOhm_m2": {"r²SCAN": -0.052, "PBEsol": -0.048, "LAK": -0.063, "PBEsol+SOC": -0.039}, "added_as_percent_of_the_clean": {"r²SCAN": -7, "PBEsol": -7, "LAK": -8, "PBEsol+SOC": -5}, "agreement": "All 4 methods with a value have it lower the resistance, by 5% to 8%.", "in_r²SCAN": {"guest's_neighbours_within_1.25_times_its_shortest_bonds_A": {"Ir": [2.17, 2.18, 2.21, 2.26, 2.27, 2.34, 2.56, 2.63, 2.72]}, "widening_over_the_clean_boundary_A": 0.04, "grains'_slide_from_the_start_A": 0.02, "largest_change_in_a_distance_under_3.5_A_from_the_start_A": 0.02, "guest's_Bader_charge_e": 0.28}, "notes_on_the_results": {"doubts": ["In r²SCAN and PBEsol and LAK and PBEsol+SOC this cell or the clean one lacks the second, refined self-consistent run, so their difference is less sure."]}}, {"guests_per_nm2": 3.62, "guests'_spacing_along_their_rows_and_between_those_A": [4.7, 5.9], "doubts": ["Some of these results are doubtful; see the notes after them."], "results": {"r²SCAN": {"specific_resistance_fOhm_m2": 0.631, "conductance_per_fOhm_m2": 0.8847, "perfect_crystal's_ballistic_conductance_per_fOhm_m2": 2.0, "percent_of_channels_reflected": 55.9, "program's_estimate_of_the_k_sum's_error_in_the_conductance_percent": 0.9}, "PBEsol": {"specific_resistance_fOhm_m2": 0.611, "conductance_per_fOhm_m2": 0.9035, "perfect_crystal's_ballistic_conductance_per_fOhm_m2": 2.02, "percent_of_channels_reflected": 55.2, "program's_estimate_of_the_k_sum's_error_in_the_conductance_percent": 0.9}, "LAK": {"specific_resistance_fOhm_m2": 0.666, "conductance_per_fOhm_m2": 0.8526, "perfect_crystal's_ballistic_conductance_per_fOhm_m2": 1.97, "percent_of_channels_reflected": 56.8, "program's_estimate_of_the_k_sum's_error_in_the_conductance_percent": 0.9}, "PBEsol+SOC": {"specific_resistance_fOhm_m2": 0.654, "conductance_per_fOhm_m2": 0.8491, "perfect_crystal's_ballistic_conductance_per_fOhm_m2": 1.91, "percent_of_channels_reflected": 55.6, "program's_estimate_of_the_k_sum's_error_in_the_conductance_percent": 1.0}}, "clean_boundary's_specific_resistance_fOhm_m2": {"r²SCAN": 0.755, "PBEsol": 0.724, "LAK": 0.816, "PBEsol+SOC": 0.743}, "added_resistance_fOhm_m2": {"r²SCAN": -0.124, "PBEsol": -0.112, "LAK": -0.15, "PBEsol+SOC": -0.088}, "added_as_percent_of_the_clean": {"r²SCAN": -16, "PBEsol": -16, "LAK": -18, "PBEsol+SOC": -12}, "agreement": "All 4 methods with a value have it lower the resistance, by 12% to 18%.", "in_r²SCAN": {"guest's_neighbours_within_1.25_times_its_shortest_bonds_A": {"Ir": [2.19, 2.2, 2.21, 2.28, 2.29, 2.33, 2.54, 2.58, 2.7]}, "widening_over_the_clean_boundary_A": 0.11, "grains'_slide_from_the_start_A": 0.09, "largest_change_in_a_distance_under_3.5_A_from_the_start_A": 0.11, "guest's_Bader_charge_e": 0.27}, "notes_on_the_results": {"doubts": ["In r²SCAN and PBEsol and LAK and PBEsol+SOC this cell or the clean one lacks the second, refined self-consistent run, so their difference is less sure."]}}], "the_boundary": {"about": "In r²SCAN, for the clean boundary in the periodic bicrystal. A bond joins atoms within 3.28 Å. An atom is disturbed if its neighbours lie, as a root mean square, over a tenth of the shortest bond from their places in either grain.", "lattice_constants_A": [3.845, 3.845, 3.845], "energy_J_m2": 1.521, "excess_volume_A3_per_A2": 0.28, "repeat's_area_A2": 27.7, "the_boundary's_plane_is": "a glide plane", "disturbed_atoms_per_nm2": 36.2, "net_bonds_missing_per_nm2": 28.9, "shortest_distances_A": {"bicrystal": {"Ir–Ir": 2.52}, "bulk": {"Ir–Ir": 2.72}}}, "structure_at_3.62_guests_per_nm2": {"guest's_place_among_the_atoms_between_counted_from_0": 18, "repeat_in_the_plane_A": [[4.4398, 4.1531, 0.0], [-2.2199, 4.1531, 0.0]], "lower_crystal": {"fills_the_heights_below_A": 3.225, "vectors_A": [[-2.2199, 4.1531, 0.0], [-4.4398, -4.1531, 0.0], [0.0, -2.6698, 0.5138]], "atoms_A": [["Ir", -0.555, 5.491, 6.051]]}, "atoms_between_A": [["Ir", 1.664, 2.234, 3.477], ["Ir", -0.562, 3.715, 3.997], ["Ir", -0.557, 1.051, 4.508], ["Ir", 1.662, 6.683, 5.02], ["Ir", 1.659, 4.007, 5.539], ["Ir", -0.56, 5.493, 6.046], ["Ir", -0.55, 2.823, 6.575], ["Ir", 3.88, 4.314, 7.079], ["Ir", 1.657, 5.796, 7.563], ["Ir", 1.673, 3.115, 8.11], ["Ir", -0.552, 4.598, 8.621], ["Ir", -0.543, 1.932, 9.145], ["Ir", 1.685, 7.551, 9.626], ["Ir", 1.648, 4.887, 10.149], ["Ir", 1.67, 2.249, 10.748], ["Ir", -0.563, 3.772, 11.222], ["Ir", 3.785, 5.036, 11.712], ["Ir", 1.744, 6.664, 12.117], ["B", 1.764, 4.081, 12.181], ["Ir", 0.531, 2.47, 13.251], ["Ir", 0.424, 5.068, 13.637], ["Ir", 2.771, 3.719, 14.104], ["Ir", 2.719, 6.369, 14.673], ["Ir", 0.477, 0.713, 15.207], ["Ir", 0.465, 3.376, 15.727], ["Ir", 0.478, 6.059, 16.206], ["Ir", 2.683, 4.569, 16.718], ["Ir", 2.697, 7.241, 17.246], ["Ir", 0.47, 1.608, 17.763], ["Ir", 0.476, 4.285, 18.274], ["Ir", 2.701, 2.798, 18.771], ["Ir", 2.689, 5.463, 19.305], ["Ir", -1.75, 3.981, 19.808], ["Ir", 0.47, 2.496, 20.316], ["Ir", 0.472, 5.171, 20.844], ["Ir", 2.687, 3.684, 21.348], ["Ir", 2.695, 6.357, 21.869]], "upper_crystal": {"fills_the_heights_above_A": 22.122, "vectors_A": [[2.2199, -4.1531, 0.0], [4.4398, 4.1531, 0.0], [0.0, 2.6698, 0.5138]], "atoms_A": [["Ir", 2.697, 2.792, 18.782]]}}, "run_times": ["r²SCAN relaxation between two leads, in our DFT code (64 atoms): 19 s on one H200.", "r²SCAN relaxation of a bicrystal and its third vector, in our DFT code, 2 runs (144 to 145 atoms): 160 to 561 s each on 32 vCPUs (AMD EPYC 9755).", "r²SCAN relaxation between two leads, in our DFT code, 2 runs (65 to 193 atoms): 145 to 2,204 s each on 32 vCPUs (AMD EPYC, Intel Xeon).", "r²SCAN transmission in our DFT code (283 atoms): 568 s on one H100.", "PBEsol transmission in our DFT code (283 atoms): 382 s on one H100.", "LAK transmission in our DFT code (283 atoms): 587 s on one H100.", "PBEsol+SOC transmission in our DFT code, 3 runs (94 to 283 atoms): 226 to 2,669 s each on one H100.", "r²SCAN transmission in our DFT code, 2 runs (94 to 95 atoms): 1,526 to 1,528 s each on 32 vCPUs (AMD EPYC 9755).", "PBEsol transmission in our DFT code, 2 runs (94 to 95 atoms): 945 to 1,118 s each on 32 vCPUs (AMD EPYC 9755).", "LAK transmission in our DFT code, 2 runs (94 to 95 atoms): 661 to 2,133 s each on 32 vCPUs (AMD EPYC, Intel Xeon).", "r²SCAN relaxation of a bicrystal and its third vector, in our DFT code, 2 runs (48 to 49 atoms): 71 to 107 s each on 16 vCPUs (AMD EPYC, Intel Xeon 6975P-C)."]}